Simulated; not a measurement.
{"formula": "Ti12RhIn3", "space_group": "P4/mmm", "property": "magnetic ground state among collinear orders", "method": {"name": "r²SCAN", "program": "dft", "known_error": "On metals with no moment on V to Ni or in an f shell in our tests, it told rightly whether a magnet has a net moment or is an antiferromagnet in 4 of 7, gave moments to 7 of 18 that have no magnetic order, and made weak magnets' moments several times too large. Its competing phases and elements may have used any of our builds. Put on one zero, their energies agreed within 0.13 meV per atom in nine of ten, but about one magnetic run in fifty ended in another state."}, "notes": ["The moments are spins alone, and a site's is that within a sphere whose radius is about 0.4 of its atom's shortest bond.", "A label such as Ti1 counts that element's sites, in the structure's order.", "The polarisation is averaged over about 0.1 eV.", "r²SCAN can give a metal moments that are too large, or that the real one lacks, and can choose the wrong order."], "caution": "Some of these results are doubtful; see the notes after them.", "values": {"magnetic_order": "ferromagnetic", "kind_of_order_is_decided_in_this_method": true, "net_moment_μB_per_formula_unit": 14.37, "magnetisation_T": 0.58, "site_moments_μB": {"Ti1": 0.95, "Ti2": 1.3, "Ti3": 1.25, "Ti4": 0.51, "Ti5": 1.14, "Rh": -0.08, "In1": -0.07, "In2": -0.05}, "spin_polarisation_at_fermi_level_percent": 33, "list_of_orders": [{"order": "parallel spins", "energy_meV_per_magnetic_atom": 0}, {"order": "spins opposed in all of the Ti1–Ti4 pairs at 2.72 Å, none of the Ti2–Ti5 pairs at 2.96 Å, none of the Ti3–Ti5 pairs at 2.98 Å and none of the Ti5–Ti5 pairs at 3.07 Å", "energy_meV_per_magnetic_atom": 9.6}, {"order": "spins opposed in none of the Ti1–Ti4 pairs at 2.72 Å, half of the Ti2–Ti5 pairs at 2.96 Å, half of the Ti3–Ti5 pairs at 2.98 Å and all of the Ti5–Ti5 pairs at 3.07 Å (0.5 to 1.0 μB on Ti)", "energy_meV_per_magnetic_atom": 35}]}, "structure": {"cell": {"a": 4.335, "c": 15.267}, "sites": [["Ti", "1a", 0, 0, 0], ["Ti", "1b", 0, 0, 0.5], ["Ti", "2g", 0, 0, 0.2341], ["Ti", "4i", 0, 0.5, 0.1071], ["Ti", "4i", 0, 0.5, 0.3676], ["Rh", "1c", 0.5, 0.5, 0], ["In", "1d", 0.5, 0.5, 0.5], ["In", "2h", 0.5, 0.5, 0.2384]], "relaxed_in": "r²SCAN", "starting_structure": "a calculated one from the Alexandria database"}, "ground_state": {"method": "r²SCAN", "program": "dft", "energy_above_hull_meV_per_atom": 45}, "notes_on_the_results": {"notes": ["By their coarse meshes of k-points, the list's energies can be several meV off.", "This is the lowest state found from 34 collinear starts. The list's distances and energies, per magnetic atom, are from rougher runs with fewer k-points, on the structure relaxed from parallel spins. With the two compared states relaxed and with the full k-points, the best other state lies 6.2 meV per magnetic atom higher. The list leaves out further states, from +43 up. The atoms that count as magnetic here are 2/3 of the Ti."]}}